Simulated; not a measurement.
{"formula": "CaSc2O4", "space_group": "Fd-3m", "property": "refractive index and optical absorption", "method": {"name": "r²SCAN by independent particles, moved to HSE06's gap, without excitons, local fields, phonons or spin–orbit coupling", "program": "dft", "known_error": "In our tests on 54 crystals with direct gaps over 1.2 eV, it missed the refractive index measured below the gap by 3% on average, while Abbe numbers were about a quarter too high, and absorption near the edge was often only half the measured."}, "notes": ["The remaining notes are on the crystal's structure and ground state.", "The gap in r²SCAN is typically 20 to 30% too narrow, by our tests."], "values": {"refractive_index_at_long_wavelengths": 1.88, "electronic_permittivity": 3.55, "refractive_index_at_589_nm": 1.92, "abbe_number": 41, "onset_of_direct_absorption_at_1_per_μm_eV": 5.92, "onset_above_band_gap_eV": 0.35, "onset_of_direct_absorption_at_10_per_μm_eV": 6.13, "direct_absorption_at_589_nm_per_μm": 0, "efficiency_of_an_ideal_solar_cell_0.5_μm_thick_by_direct_absorption_percent": 0.0}, "structure": {"origin_choice": 2, "cell": {"a": 9.068}, "sites": [["Ca", "8a", 0.125, 0.125, 0.125], ["Sc", "16d", 0.5, 0.5, 0.5], ["O", "32e", 0.2662, 0.2662, 0.2662]], "relaxed_in": "r²SCAN", "starting_structure": "a calculated one from the Open Quantum Materials Database"}, "ground_state": {"method": "r²SCAN", "program": "dft", "energy_above_hull_meV_per_atom": 25, "magnetic_order": "none"}, "notes_on_the_results": {"notes": ["Every transition is moved up by 1.25 eV, which makes the least direct gap 5.80 eV, as in HSE06. The band gap in HSE06 is 5.57 eV, and without phonons nothing is absorbed between the two.", "The transition across r²SCAN's least direct gap, at Γ, is weak: its Kane energy 2|p|²/m is 0.15 eV, as a mean over polarisations. Several states lie at each end, and the Kane energy is summed over those at one end. The first transition at that point whose mean Kane energy is 1 eV or more lies 0.31 eV higher.", "Up to 13 eV, the mean ε₂, smoothed, has peaks of 2.7 at 7.0 eV, 5.7 at 8.1 eV and 7.9 at 10.4 eV.", "The onsets share the error of HSE06's gap. In our tests on crystals other than halides to which it gave 4 to 6 eV, HSE06 missed 14 measured band gaps by 0.4 eV on average, nearly always too narrow, and 28 edges of absorption by as much, either way.", "The remaining notes are on the crystal's structure and ground state.", "The crystal lies 25 meV per atom above another structure of this formula, a measured one (COD 1528585) in space group Pnma."]}, "run_times": {"this_property": ["HSE06 single point with band energies (14 atoms, 3×3×3 k-mesh, bands at 3 k-points): 11 s on 16 vCPUs (AMD EPYC).", "r²SCAN single point with independent-particle optics, 2 runs (14 atoms, 5×5×5 k-mesh): 6 s (1 k-point for the optics, 57 empty bands) and 29 s (72 empty bands) on 4 vCPUs (AMD EPYC).", "Together these used 5.3 vCPU-minutes."]}}